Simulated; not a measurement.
{"formula": "MgTeO4", "space_group": "P2/c", "property": "surface energy and band edges", "of": {"face": "(0 1 0)", "termination": "2 O, with Mg at 0.16 Å beneath it as cut"}, "method": {"name": "r²SCAN on a slab, with HSE06 for the band edges that are marked so", "program": "dft", "known_error": "In our tests on ten faces, ionisation energies were on average 0.4 eV off in HSE06 and 0.8 in r²SCAN, and up to 1.1 and 1.7 too low (MgO), and seven faces' affinities 0.3 and 0.4 eV off on average, and up to 0.9 and 1.2; the surface energy is untested."}, "notes": ["The cut breaks 17.0 Mg–O (2.09 Å) bonds per nm², for the two new faces together.", "The slab is bare and stoichiometric. A learned potential (PET-OMat) chose its cut and starting positions, from which r²SCAN relaxed it, with its middle held. A reconstruction may have been missed.", "The values leave out spin–orbit coupling.", "The remaining notes are on the crystal's structure and ground state.", "The gap in r²SCAN is typically 20 to 30% too narrow, by our tests."], "values": {"surface_energy_J_per_m2": 0.95, "ionisation_energy_eV": 7.63, "electron_affinity_eV": 5.13, "ionisation_energy_hse06_eV": 8.5, "electron_affinity_hse06_eV": 4.88, "gap_at_face_eV": 2.5, "tensile_surface_stress_averaged_over_directions_N_per_m": 1.2, "outer_atoms_move_out_from_slab_middle_A": {"O": 0.04}}, "structure": {"cell": {"a": 4.689, "b": 5.599, "c": 5.038, "beta": 93.11}, "sites": [["Mg", "2e", 0, 0.1525, 0.25], ["Te", "2f", 0.5, 0.6662, 0.25], ["O", "4g", 0.24, 0.1229, 0.5949], ["O", "4g", 0.2818, 0.395, 0.0665]], "relaxed_in": "r²SCAN", "starting_structure": "a calculated one from the Materials Project", "slab": {"atoms": 36, "thickness_A": 16.8, "surface_cell": {"a": 4.69, "b": 5.04, "gamma": 93.1}}}, "ground_state": {"method": "r²SCAN", "program": "dft", "energy_above_hull_meV_per_atom": 0, "magnetic_order": "none"}, "run_times": {"this_property": ["The learned potential PET-OMat, first guess at the structure, which DFT may not use (12 atoms): 9 s on 4 vCPUs (AMD EPYC).", "The learned potential PET-OMat, screening and relaxations of candidate slabs, 3 runs (at most 128 atoms): from 1.8 min (1 face) to 6.4 min (14 faces) on 16 vCPUs, summing to 10 min.", "r²SCAN relaxation in a fixed cell (24 atoms, 16 k-points, cell with vacuum, 6 steps): 25 s on 4 vCPUs (Intel Xeon 6975P-C).", "r²SCAN single point, 3 runs: from 11 s (12 atoms, 100 k-points) to 42 s (24 atoms, 20 k-points, cell with vacuum) on 4 vCPUs, summing to 78 s.", "r²SCAN relaxation in a fixed cell, 5 runs (cell with vacuum): from 10 s (36 atoms, 12 k-points, 5 steps) to 49 s (72 atoms, 9 k-points, 5 steps) on 16 vCPUs, summing to 2.3 min.", "r²SCAN single point, 5 runs (cell with vacuum): from 7 s (36 atoms, 20 k-points) to 34 s (72 atoms, 9 k-points) on 16 vCPUs, summing to 95 s.", "r²SCAN single point, 4 runs: from 5 s (24 atoms, 9 k-points, cell with vacuum) to 50 s (36 atoms, 9 k-points, cell with vacuum) on 4 vCPUs, summing to 87 s.", "r²SCAN single point with band energies, 3 runs (cell with vacuum): from 33 s (36 atoms, 20 k-points, bands at 38 k-points) to 59 s (72 atoms, 9 k-points, bands at 20 k-points) on 16 vCPUs (Intel Xeon), summing to 2.2 min.", "r²SCAN single point with band energies, 2 runs (12 atoms, bands at 1 k-point): 4 s (54 k-points) and 6 s (72 k-points) on 4 vCPUs (AMD EPYC).", "HSE06 single point with band energies (12 atoms, 72 k-points, bands at 1 k-point): 16 s on 16 vCPUs (Intel Xeon).", "HSE06 single point, 3 runs (cell with vacuum): from 25 s (24 atoms, 9 k-points) to 47 s (48 atoms, 4 k-points) on 16 vCPUs, summing to 97 s.", "Together these used 5.1 vCPU-hours.", "These runs were for 3 cuts of its faces together."]}}